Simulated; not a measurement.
{"molecule": "La(SiH3)Cl2", "what": "The cross section and rate for the ionisation of dichloro(silyl)lanthanum by electrons, with its polarisability, in the gas", "formula": "H3Cl2LaSi", "ligands": {"SiH3": "silyl"}, "about": "Each species is calculated as one molecule in vacuum, in its lowest form found. Molecules are chosen to fill series, and some have never been made.", "series": ["The ions of M(SiH3)Cl2, in the gas", "The ions of LaCl2X, in the gas", "The ions of La(SiH3)₃₋ₙClₙ, in the gas"], "method": {"structure": "The lowest form found of the neutral, a singlet, from starts that the learned potential OrbMol-v2 proposed. It was relaxed in ωB97X-D3(BJ), in PySCF.", "cross_section": "The binary-encounter-Bethe (BEB) model of Kim and Rudd (Phys. Rev. A 50, 3954), a formula with no fitted constant, on the binding and kinetic energies of Hartree–Fock orbitals from PySCF 2.15.1. Those are in def2-TZVP. The level with the largest share (97%) of the orbital that ωB97X-D3(BJ)'s ion lacks is moved to ωB97M-V's vertical ionisation energy, as is any that lies above that, and the others keep Hartree–Fock's energies, which are often too deep. The rates depend strongly on those levels, so they're rougher than the peak. It's the total over all the ions that a collision gives, but leaves out excitation followed by autoionisation. Orbitals of like energies are listed together. Atoms beyond Ne have that basis uncontracted, and SBKJC core potentials, after Huo and Kim (Chem. Phys. Lett. 319, 576). Ionisation from those cores is left out.", "on_G₀W₀'s_levels": "The same sum, on ωB97X-D3(BJ)'s orbitals in that basis, with their binding energies from PySCF's G₀W₀ (density-fitted, by analytic continuation), and with no level moved. Each estimates a band of the photoelectron spectrum, without spin–orbit coupling, though beyond about 20 eV a real band often breaks up into satellites. Levels that DFT puts deeper than 40 eV only keep DFT's energies, and are marked so. A level's make-up is Löwdin's, in the free atoms' orbitals.", "dipole_and_polarisability": "ωB97M-V without its VV10 term, in PySCF, with all electrons in x2c-TZVPPall and diffuse functions. The polarisability is the electronic part alone, from the dipole in small static fields."}, "checks_against_measurements": ["On 1 measured peak cross section of a transition metal's compound, BEB on Hartree–Fock's levels is off by 0.30 Å² (2.0%), but that is too few to judge. BEB on G₀W₀'s levels is off by 9.7%.", "The rates, and the cross sections away from the peak, aren't checked.", "On 23 measured first photoelectron bands of transition metals' compounds (mostly closed shells), G₀W₀ is off by a mean of 0.25 eV (2.6%) and at most 0.7 eV, which passes the limit of 5% that was set beforehand. Their deeper levels aren't checked.", "On 16 measured polarisabilities (of hydrides, halides, three metallocenes and OsO4), ωB97M-V is off by a mean of 0.31 Å³ (3.6%), which passes the limit of 6% that was set beforehand, as do its trends. It had no case like this one, so this counts as unchecked."], "vertical_ionisation_energy_eV": {"ωB97M-V": 8.53, "PBE0-D3(BJ)": 8.37, "r²SCAN-D4": 8.24, "B2GP-PLYP-D3(BJ)": 8.39, "CCSD(T)": 8.48}, "Hartree–Fock_orbitals_[binding_eV,kinetic_eV,electrons]": [[8.8, 14.2, 2, "moved to the ionisation energy"], [12.2, 22.4, 4], [12.3, 17.2, 2], [12.4, 15.2, 2], [12.4, 20.1, 4], [12.8, 23.2, 2], [13.1, 23.1, 2], [18.6, 8.8, 2], [27.0, 21.1, 2], [27.7, 19.4, 2], [29.4, 24.0, 2], [30.1, 19.6, 2], [30.8, 17.9, 2], [50.2, 17.0, 2]], "BEB_cross_section_Å²": {"10 eV": 0.448, "12 eV": 1.02, "15 eV": 3.7, "20 eV": 7.85, "30 eV": 12.6, "50 eV": 16.0, "70 eV": 16.3, "100 eV": 15.3, "200 eV": 11.5, "500 eV": 6.46, "1000 eV": 3.85}, "its_peak": {"eV": 63, "Å²": 16.3}, "BEB_rate_coefficient_for_Maxwellian_electrons_m³_per_s": {"kT = 2 eV": {"value": 7e-16, "with_the_methods'_highest_and_lowest_ionisation_energies": [7e-16, 8e-16]}, "kT = 3 eV": {"value": 4.9e-15, "with_the_methods'_highest_and_lowest_ionisation_energies": [4.9e-15, 5.4e-15]}, "kT = 5 eV": {"value": 2.9e-14, "with_the_methods'_highest_and_lowest_ionisation_energies": [2.9e-14, 3e-14]}, "kT = 10 eV": {"value": 1.3e-13, "with_the_methods'_highest_and_lowest_ionisation_energies": [1.3e-13, 1.4e-13]}}, "on_G₀W₀'s_levels": {"G₀W₀_levels_[binding_eV,kinetic_eV,electrons,make-up]": [[8.6, 14.4, 2, "57% Si 3p"], [11.5, 22.5, 4, "93% Cl 3p"], [11.7, 17.5, 2, "36% H 1s, 35% Cl 3p"], [11.7, 20.2, 4, "70% Cl 3p"], [11.8, 15.6, 2, "45% H 1s, 30% Si 3p"], [12.0, 22.9, 2, "78% Cl 3p"], [12.3, 23.0, 2, "86% Cl 3p"], [16.8, 8.7, 2, "50% Si 3s, 43% H 1s"], [23.2, 19.0, 2, "76% Cl 3s"], [23.7, 17.0, 2, "80% Cl 3s"], [27.1, 23.2, 4, "93% La 5p"], [27.5, 20.2, 2, "78% La 5p"], [45.4, 17.3, 2, "98% La 5s", "DFT's"]], "BEB_cross_section_Å²": {"10 eV": 0.434, "12 eV": 1.25, "15 eV": 4.62, "20 eV": 9.17, "30 eV": 14.4, "50 eV": 17.9, "70 eV": 18.0, "100 eV": 16.8, "200 eV": 12.5, "500 eV": 7.0, "1000 eV": 4.16}, "its_peak": {"eV": 60, "Å²": 18.2}, "BEB_rate_coefficient_for_Maxwellian_electrons_m³_per_s": {"kT = 2 eV": 8.2e-16, "kT = 3 eV": 5.9e-15, "kT = 5 eV": 3.4e-14, "kT = 10 eV": 1.5e-13}, "agreement": "Its first level, at 8.55 eV, is within 1% of ωB97M-V's vertical ionisation energy. Its peak is 11% above that on Hartree–Fock's levels, and its rate at kT = 3 eV is 19% above theirs."}, "in_ωB97M-V": {"dipole_moment_D": 4.85, "mean_polarisability_Å³": 17.0}, "atoms_in_ωB97X-D3(BJ)_Å": "La 0.000 0.000 0.000; Si -2.098 0.793 1.984; H -1.577 1.071 3.358; H -2.866 2.023 1.606; H -3.154 -0.254 2.183; Cl 1.376 2.040 -0.776; Cl 1.296 -2.091 0.782", "run_times": ["ωB97X-D3(BJ) relaxations of a neutral species, with its vibrations, and its single points in four functionals and with spin–orbit coupling, and its ions at that structure, its Hartree–Fock orbitals and its dipole in small fields, in PySCF (7 atoms): 362 s on 8 vCPUs (AMD EPYC).", "ωB97X-D3(BJ) single points of a neutral and its cation, with the neutral's Hartree–Fock orbitals and G0W0 levels, in PySCF (7 atoms): 65 s on 4 vCPUs (Intel Xeon)."]}